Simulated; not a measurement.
{"formula": "C17H14O3S", "space_group": "P-1", "property": "orbital make-up of the electronic states", "method": {"name": "r²SCAN+rVV10, with Löwdin's projections of the states", "program": "our DFT code", "known_error": "In our tests on 61 crystals, our DFT code and VASP agreed within 0.05 eV on a centre and 1 point on a share nine times in ten, but another choice of orbitals often changes a share by 10 to 60% of itself, and typically moves a centre by 0.1 eV, or by 0.3 for an early metal's d and 0.7 for a metal's p."}, "notes": ["Our DFT code projects the states on free atoms' orbitals, made orthogonal by Löwdin's method, and our own script averages over energy, so counts and shares are approximate.", "A shell's centre is the mean energy of the middle 80% of its filled states, over all its element's atoms, and its marks are the means around their 10% and 90% points. Its count includes its share of the bonds, so a formally empty shell has one too.", "Energies are from the valence-band top, and states are counted down to −12 eV. A shell may have gaps between its marks, so its centre is a mean and needn't be a level. Weight in a distant band can pull a mark far out, and the centre too.", "The shares of the highest filled and the lowest empty state are means over any states that are degenerate with them. Those within 0.3 eV can differ, since a flatter band nearby can outweigh that state.", "The rest of the states lies in shells that aren't named, such as most elements' outer s, or in no orbital, as between the atoms.", "The remaining notes are on the crystal's structure and ground state.", "In a crystal of molecules, the gap in r²SCAN+rVV10 was typically 35 to 45% narrower than by G₀W₀ in our tests."], "caution": "Some of these results are doubtful; see the notes after them.", "structure": {"cell": {"a": 8.663, "b": 9.281, "c": 9.649, "alpha": 69.52, "beta": 71.73, "gamma": 82.59}, "sites": [["C", "2i", 0.0226, 0.325, 0.2102], ["C", "2i", 0.0595, 0.2816, 0.4699], ["C", "2i", 0.0719, 0.3074, 0.0658], ["C", "2i", 0.1161, 0.2643, 0.313], ["C", "2i", 0.2039, 0.8365, 0.0778], ["C", "2i", 0.2169, 0.228, 0.0238], ["C", "2i", 0.2261, 0.9094, 0.9229], ["C", "2i", 0.2522, 0.6808, 0.1296], ["C", "2i", 0.2625, 0.187, 0.2667], ["C", "2i", 0.2959, 0.8351, 0.8117], ["C", "2i", 0.3139, 0.1675, 0.1228], ["C", "2i", 0.3196, 0.6028, 0.0266], ["C", "2i", 0.3144, 0.9083, 0.6525], ["C", "2i", 0.344, 0.677, 0.8663], ["C", "2i", 0.3805, 0.8291, 0.5503], ["C", "2i", 0.4136, 0.5999, 0.7573], ["C", "2i", 0.4321, 0.6744, 0.6027], ["H", "2i", -0.0001, 0.3555, 0.9858], ["H", "2i", 0.0037, 0.1752, 0.5568], ["H", "2i", 0.0318, 0.626, 0.5264], ["H", "2i", 0.0894, 0.612, 0.7565], ["H", "2i", 0.1596, 0.3046, 0.5048], ["H", "2i", 0.1467, 0.8977, 0.1585], ["H", "2i", 0.2335, 0.6226, 0.2523], ["H", "2i", 0.2755, 0.0275, 0.6126], ["H", "2i", 0.3392, 0.1439, 0.3431], ["H", "2i", 0.3536, 0.4822, 0.0672], ["H", "2i", 0.3954, 0.8847, 0.428], ["H", "2i", 0.4274, 0.1074, 0.0876], ["H", "2i", 0.4518, 0.4804, 0.7985], ["H", "2i", 0.4862, 0.6151, 0.5194], ["O", "2i", 0.1676, 0.0602, 0.8692], ["O", "2i", 0.2137, 0.3288, 0.7363], ["O", "2i", 0.4439, 0.1575, 0.805], ["S", "2i", 0.2754, 0.2031, 0.8429]], "relaxed_in": "r²SCAN+rVV10", "starting_structure": "a measured one from the Crystallography Open Database"}, "values": {"filled_shells": {"C 2p": {"electrons_per_atom": 2.9, "centre_eV": -4.81, "lower_mark_eV": -9.5, "upper_mark_eV": -1.2}, "H 1s": {"electrons_per_atom": 0.7, "centre_eV": -5.72, "lower_mark_eV": -10.0, "upper_mark_eV": -3.1}, "O 2p": {"electrons_per_atom": 4.7, "centre_eV": -4.39, "lower_mark_eV": -8.4, "upper_mark_eV": -2.5}, "S 3p": {"electrons_per_atom": 1.5, "centre_eV": -7.69, "lower_mark_eV": -10.8, "upper_mark_eV": -4.2}}, "shares_within_0.3_eV_of_the_valence_band_top_percent": {"C 2p": 95, "O 2p": 4, "the rest": 1}, "shares_within_0.3_eV_of_the_conduction_band_bottom_percent": {"C 2p": 89, "S 3p": 2, "O 2p": 2, "H 1s": 1, "the rest": 5}, "shares_of_the_highest_filled_state_percent": {"C 2p": 95, "O 2p": 4, "the rest": 1}, "shares_of_the_lowest_empty_state_percent": {"C 2p": 90, "O 2p": 2, "S 3p": 2, "H 1s": 1, "the rest": 5}}, "ground_state": {"method": "r²SCAN+rVV10", "program": "our DFT code", "energy_above_hull_meV_per_atom": 199, "magnetic_order": "none"}, "notes_on_the_results": {"notes": ["What a shell has below the lowest energy that is counted, as in the 2s bands of N, O and F, is left out, so its count can be short. That limit may run through a band here, so the marks and centres of H 1s and S 3p may depend on it."]}, "run_times": {"this_property": ["Our DFT code, r²SCAN+rVV10 single point with density of states (70 atoms, 3×3×3 k-mesh, 7×7×7 k-mesh for the density of states): 5.2 min on 16 vCPUs (Intel Xeon)."]}}